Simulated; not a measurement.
{"formula": "In2Te3", "space_group": "R-3m", "property": "Seebeck coefficient against doping and temperature", "of": {"carriers": "holes"}, "method": {"name": "Boltzmann equation at a constant relaxation time, on r²SCAN's bands with spin–orbit coupling and without rVV10", "program": "The DFT code and BoltzTraP2 26.3.1", "known_error": "In our tests on six undoped semimetals at 300 K, it had the wrong sign in four, and missed the measured coefficients by 9 to 177 μV/K. In later tests with the DFT code on ScAs and WSi₂, whose bands overlap by over 1 eV, it had the right signs, and missed their small coefficients by up to 7 μV/K. Our only test on a doped crystal whose bands overlap by over 0.1 eV in r²SCAN was Cu₃SbSe₄, which is really a semiconductor, and there it missed measured coefficients by up to 340 μV/K. Our checks add no k-points between the lines that a note describes, so a value can occasionally be off by several times what they show, above all where many bands cross near an edge, as in a supercell."}, "notes": ["Each mass is that of one parabolic band with as many holes and the same conductivity or Seebeck coefficient. Those are of the holes alone, and count the undoped crystal's own among them.", "The values without an axis are for grains of all orientations side by side.", "While one sign of carrier conducts, the coefficient depends on how the relaxation time changes with energy, and not on its length. The second set of values has scattering in proportion to the density of states, which in doped crystals missed measurements by more, nearly always falling short, and sometimes had the wrong sign. Among undoped semimetals it had the measured sign in CoSi, NbP, NbAs, TaAs and ScAs, but on r²SCAN's bands not in Fe₂VAl.", "Doping only moves the Fermi level in the static crystal's bands, which is crude at 10²¹ per cm³. Phonon drag and polarons are left out, and whether the crystal can be so doped or so heated isn't calculated.", "The remaining notes are on the crystal's structure and ground state.", "A real form can lie above another if it is made at high pressure or temperature. DFT can also misrank two forms, as r²SCAN puts rutile above anatase, and hcp Co above bcc."], "caution": "Some of these results are doubtful; see the notes after them.", "values": {"net_doping_per_cm3": [1e+18, 1e+19, 1e+20, 1e+21], "seebeck_coefficient_microvolt_per_K": {"300 K": [4, 4, 4, 2], "600 K": [5, 5, 5, 5], "900 K": [2, 2, 3, 7]}, "seebeck_coefficient_with_scattering_by_density_of_states_microvolt_per_K": {"300 K": [4, 4, 3, -8], "600 K": [-3, -3, -3, -14], "900 K": [-18, -18, -18, -22]}, "seebeck_coefficient_by_axis_microvolt_per_K": {"a": {"300 K": [-5, -5, -4, 2], "600 K": [-13, -12, -11, 3], "900 K": [-21, -21, -19, 2]}, "c": {"300 K": [13, 13, 11, 2], "600 K": [24, 24, 22, 6], "900 K": [30, 30, 29, 13]}}, "conductivity_over_relaxation_time_1e18_per_ohm_m_s": {"300 K": [120, 120, 120, 120], "600 K": [120, 120, 120, 120], "900 K": [120, 120, 120, 120]}, "conductivity_over_relaxation_time_by_axis_1e18_per_ohm_m_s": {"a": {"300 K": [89, 89, 88, 87], "600 K": [92, 92, 91, 89], "900 K": [97, 97, 96, 93]}, "c": {"300 K": [170, 170, 180, 200], "600 K": [170, 170, 170, 190], "900 K": [160, 160, 160, 180]}}, "undoped_seebeck_coefficient_microvolt_per_K": {"300 K": 4, "600 K": 5, "900 K": 2}, "undoped_seebeck_coefficient_with_scattering_by_density_of_states_microvolt_per_K": {"300 K": 4, "600 K": -3, "900 K": -18}, "undoped_seebeck_coefficient_by_axis_microvolt_per_K": {"a": {"300 K": -5, "600 K": -13, "900 K": -21}, "c": {"300 K": 13, "600 K": 24, "900 K": 30}}, "undoped_conductivity_over_relaxation_time_1e18_per_ohm_m_s": {"300 K": 120, "600 K": 120, "900 K": 120}, "undoped_conductivity_over_relaxation_time_by_axis_1e18_per_ohm_m_s": {"a": {"300 K": 89, "600 K": 92, "900 K": 97}, "c": {"300 K": 170, "600 K": 170, "900 K": 160}}, "undoped_carriers_of_each_sign_per_cm3": {"300 K": 7.6e+20, "600 K": 7.9e+20, "900 K": 8.5e+20}, "fermi_level_below_the_valence_band_top_eV": {"300 K": [0.17, 0.17, 0.18, 0.29], "600 K": [0.17, 0.17, 0.18, 0.29], "900 K": [0.16, 0.16, 0.17, 0.28]}, "conductivity_mass_in_electron_masses": {"300 K": [0.54, 0.54, 0.55, 0.64], "600 K": [0.57, 0.57, 0.58, 0.67], "900 K": [0.62, 0.62, 0.62, 0.7]}, "seebeck_mass_in_electron_masses": {"300 K": [1.1, 1.1, 1.1, 0.91], "600 K": [1.1, 1.1, 1.1, 0.99], "900 K": [1.1, 1.1, 1.1, 1.1]}, "highest_power_factor_over_relaxation_time_1e10_W_per_m_K2_s": {"300 K": 0.19, "600 K": 0.32, "900 K": 0.68}, "doping_at_that_power_factor_per_cm3": {"300 K": 1e+17, "600 K": 4e+20, "900 K": 1e+21}, "seebeck_coefficient_at_that_power_factor_microvolt_per_K": {"300 K": 4, "600 K": 5, "900 K": 7}, "overlap_of_these_bands_eV": 0.68}, "structure": {"cell": {"a": 4.265, "c": 29.464}, "sites": [["In", "6c", 0, 0, 0.3998], ["Te", "3a", 0, 0, 0], ["Te", "6c", 0, 0, 0.2163]], "relaxed_in": "r²SCAN+rVV10", "starting_structure": "a calculated one from the Materials Project"}, "ground_state": {"method": "r²SCAN+rVV10", "program": "dft", "energy_above_hull_meV_per_atom": 50, "magnetic_order": "none"}, "notes_on_the_results": {"notes": ["The undoped crystal's own electrons and holes change the coefficient by 10 μV/K or more up to 10²¹ per cm³ at 300 K, up to 10²¹ at 600 K and up to 10²¹ at 900 K, and the second set's often at heavier doping and lower temperature too. Those values hang on the overlap, and on giving electrons and holes the same relaxation time. r²SCAN can close a real gap. HSE06 gives these bands no gap.", "The bands have an overlap of 0.68 eV, against an overlap of 0.67 eV without spin–orbit coupling. A narrow gap or an overlap can change much with the method, and these results with it.", "Within 0.3 eV of their top, the valence bands have maxima at a point near k = (0.14, 0, 0.2) (one valley) and at Γ (one valley, 0.30 eV lower). Here k is in the reciprocal axes of the conventional cell. Valleys with a barrier of under 15 meV between them count as one. Where two bands cross, the interpolation can make the crossing look like a valley.", "The sums count the calculated bands' states within 1.2 eV of the band edges, with BoltzTraP2's limit on the Fermi function's argument (fd._FD_XMAX) set to 60. For the second set, our script finds the mean squared velocity at each energy in bins of 0.005 meV, on up to eight randomly shifted k-meshes.", "BoltzTraP2 interpolated the bands from 4,205 k-points that symmetry leaves distinct, and misses further points near the edges by about 1 meV. The crystal's lattice planes lie up to 9.8 Å apart, so each k-point near a band edge was put on a line of 16 across the zone, at right angles to those planes. As a check, the sums were repeated with lines of half as many, and with a Fourier series that is smoother from one line to the next, and on a coarser mesh of the interpolated bands, each time with other random shifts. That changes the given tables of Seebeck coefficients and conductivities by 1% or less, with a coefficient's size taken as at least 86 μV/K and at most 500.", "If the real crystal has a gap, even HSE06 may leave it too narrow or closed, since the structure was relaxed without one, which can move the bonds that set it.", "The undoped values hang on the overlap, and the coefficient above all on the assumption that electrons and holes have the same relaxation time. At 600 and 900 K the two sets disagree even in its sign, so the bands alone don't settle it.", "The highest power factor is sought among the dopings of 10¹⁷ to 10²¹ per cm³ that give the coefficient the carriers' own sign, and leave the Fermi level within 0.5 eV of the overlap. At 300 and 900 K it is still rising at one of those limits. At 300, 600 and 900 K its coefficient is under 100 μV/K in size, so the carriers' own conduction of heat would leave a poor thermoelectric.", "The remaining notes are on the crystal's structure and ground state.", "The crystal lies 50 meV per atom above another structure of this formula, one from our own calculations in space group Cc."]}, "run_times": {"this_property": ["r²SCAN single point, 2 runs (5 atoms): 6 s (64 k-points) and 12 s (722 k-points) on 4 vCPUs.", "r²SCAN single point with band energies, 3 runs (5 atoms, 392 k-points): from 9 s (bands at 11 k-points) to 17 s (bands at 180 k-points) on 4 vCPUs (AMD EPYC), summing to 36 s.", "r²SCAN single point with band energies (5 atoms, 392 k-points, bands at 543 k-points): 10 s on 16 vCPUs (AMD EPYC).", "r²SCAN+SOC single point with band energies, 4 runs (5 atoms, 432 k-points): from 10 s (bands at 42 k-points) to 27 s (bands at 272 k-points) on 16 vCPUs (AMD EPYC), summing to 85 s.", "r²SCAN+SOC single point with band energies, 14 runs (5 atoms, 432 k-points): from 2.7 min (bands at 244 k-points) to 6.2 min (bands at 245 k-points) on 4 vCPUs (Intel Xeon), summing to 53 min.", "BoltzTraP2, band interpolation and Boltzmann transport, 3 runs (5 atoms, 9 bands): from 3.9 min (2,988 irreducible k-points) to 6.5 min (4,205 irreducible k-points) on 16 vCPUs (AMD EPYC), summing to 17 min.", "BoltzTraP2, band interpolation and Boltzmann transport (5 atoms, 9 bands, 4,205 irreducible k-points): 3.5 min on 4 vCPUs (AMD EPYC).", "BoltzTraP2, band interpolation and search for valleys (5 atoms, 9 bands, 791 irreducible k-points): 40 s on 4 vCPUs (AMD EPYC).", "Together these used 8.8 vCPU-hours."]}}